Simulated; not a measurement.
{"material": "amorphous SiO₂/largely crystalline HfO₂ with an oxide layer of 50% Al and 50% Y", "family": "dipole layers between amorphous silica and largely crystalline hafnia", "design": {"dopant": "Y", "codopant": "Al", "share": 50}, "added_cations_1e14_per_cm2": {"Al": 3.63, "Y": 3.63}, "method": "Learned potentials made this structure. NEP89 quenched the two films, and PET-MAD relaxed them, and then, with every mass set to 25 u, melted the middle of the stack at 5000 K, held it at 3200 K for 4.5 ps, cooled it to 1400 K in 9 ps and then to 100 K, and relaxed it. r²SCAN at 500 eV (PAW, Γ point, dipole correction) then relaxed it for up to 12 steps, towards 0.12 eV/Å. Atoms tagged 0 stayed where the potentials put them, and those tagged 2 moved as one body. The undoped stacks' and crystalline oxides' values were calculated beforehand in the DFT code, with the same PAW files. A threshold shift is the vacuum step of a blank, which is the same stack with a layer of HfO₂, less this stack's.", "check_against_measurements": "This method missed its check: for six elements, differences between mean shifts were 0.32 V off, where 0.25 was allowed and predicting no change gives 0.44. That supports a large change's direction, and not its size. The other quantities are unchecked. Measured with Al alone, in other stacks: +40 mV for each 10¹⁴/cm² (Suarez-Segovia et al., IEEE Electron Device Letters), and +0.12 V for 0.56 nm of its oxide (Zheng et al., IEEE Transactions on Electron Devices, 2022). Measured with Y alone, in other stacks: −0.14 V for 0.1 nm of its oxide, and −0.22 V for 0.7 nm (Zheng et al., IEEE Transactions on Electron Devices, 2022).", "limits": "There is no silicon channel, gate metal or fixed charge, and the layer was put at the interface by hand. The potentials have no explicit long-range electrostatics. PET-MAD's energies favour large dipoles more than r²SCAN's do, so it probably exaggerates differences between layers. The slab's free faces can set its gap. The melt's height is fixed by an assumed volume for each oxide, which the added thickness mostly repeats.", "note": "This is one small glass. Its step scatters from glass to glass by 0.6 to 1.2 V, depending on the layer, so only the mean of many is a prediction. A state's shares are as the DFT code divides it among the atoms, and another division would give other shares.", "zero_of_the_shifts": "The blank only adds HfO₂ to HfO₂, which should shift nothing, yet its vacuum step lies 0.26 ± 0.05 V from that of the stack with no layer, for an unknown cause. So the zero of these shifts is unsure by about that much, and those from the blank were mostly more negative than the measured ones. This layer's mean shift is negative from the blank and positive from the stack with no layer, so the calculation doesn't show which way it moves a threshold.", "threshold_shift_of_all_cells_V": {"mean": -0.181, "standard_error": 0.07, "cells": 128, "mean_from_the_stack_with_no_layer": 0.084}, "r2SCAN": {"vacuum_step_hafnia_less_silica_eV": -2.057, "slab_gap_eV": 4.284, "highest_filled_state_shares": {"O": 0.94, "Si": 0.01, "Hf": 0.0, "Y": 0.02, "Al": 0.03}, "lowest_empty_state_shares": {"O": 0.4, "Si": 0.0, "Hf": 0.6, "Y": 0.0, "Al": 0.0}, "threshold_shift_V": 0.367, "largest_force_left_eV_per_angstrom": 0.071, "dopants": {"Al": {"effective_coordination_number": 3.69, "oxygen_bond_angstrom": 1.764, "share_of_its_oxygens_on_Si": 0.67, "share_of_its_oxygens_on_Hf": 0.2}, "Y": {"effective_coordination_number": 4.62, "oxygen_bond_angstrom": 2.22, "share_of_its_oxygens_on_Si": 0.42, "share_of_its_oxygens_on_Hf": 0.58}}, "Si_O_Si_bridges": 40, "oxygens_on_one_Si": 17, "O_O_bonds": 0}, "structure_from_the_learned_potentials": {"cell_angstrom": [10.5, 10.5, 29.0], "elements": "O O O O O O O O O Si O O Si Si O Si Si Si O O O O O O O Si O O O O O Si O O O O O O O O O O Si Si Si O Si O O O Si O O O Si Si O O Si Si Si O Si O Si Si O O Si O Si Si O Hf O O O O O O O Hf Hf O O O Hf Hf O Hf O O O Hf Hf O Hf O O O Hf O O O O O O Hf O O O O Hf O O Hf O Hf Hf O O O O Hf O Hf O O O O O Hf O Hf Hf O Hf Hf O Hf O Hf O O O O O Y O O Al Y O Al O Al O O O Y O Al Y O", "tags": "10010001001010111010110111011000110111100011001000000010111011111011000022212112122111212112221111111212121121222111112212211211122222122122212211111111111111111111", "positions_angstrom": [[10.452, 5.577, 11.99], [7.977, 2.748, 6.946], [0.426, 9.484, 7.529], [4.342, 0.135, 15.187], [2.584, 2.646, 5.819], [4.185, 0.449, 6.28], [9.515, 9.741, 5.342], [1.515, 5.637, 9.884], [2.039, 4.202, 7.845], [7.746, 1.691, 8.142], [1.846, 7.304, 17.857], [6.371, 1.012, 7.685], [3.173, 1.761, 9.311], [0.568, 9.525, 5.902], [4.965, 7.957, 14.873], [5.085, 4.48, 9.538], [3.18, 8.312, 11.412], [9.56, 9.828, 8.316], [8.305, 0.246, 14.437], [1.297, 8.131, 5.405], [8.737, 6.31, 10.048], [4.781, 8.555, 10.894], [8.597, 4.931, 5.705], [2.723, 8.752, 9.856], [7.536, 2.172, 9.682], [1.499, 5.52, 11.48], [0.085, 3.268, 6.317], [7.833, 6.514, 12.404], [5.207, 4.898, 11.096], [8.351, 9.051, 7.561], [9.152, 0.88, 8.146], [5.559, 10.349, 6.938], [5.577, 5.734, 13.554], [0.362, 10.483, 11.963], [2.138, 6.81, 7.581], [2.81, 9.172, 12.704], [9.723, 9.423, 9.84], [4.109, 0.503, 9.748], [2.018, 1.994, 10.404], [9.245, 4.48, 8.289], [2.243, 1.184, 7.971], [7.773, 6.522, 7.656], [9.195, 6.538, 11.596], [7.492, 0.161, 13.029], [9.147, 3.828, 6.78], [1.614, 5.299, 5.522], [5.882, 6.524, 14.941], [8.038, 7.598, 5.319], [1.598, 0.23, 5.569], [6.657, 4.666, 8.916], [1.607, 3.85, 6.327], [4.051, 5.562, 8.839], [10.165, 6.702, 6.685], [6.602, 9.758, 5.798], [8.046, 2.535, 11.2], [1.216, 6.734, 6.246], [4.507, 3.912, 18.022], [7.283, 1.571, 12.299], [4.262, 9.402, 9.54], [2.69, 1.112, 6.402], [5.481, 9.505, 14.87], [9.736, 4.226, 17.989], [9.738, 9.457, 11.439], [6.102, 9.934, 13.456], [3.056, 0.13, 16.552], [8.066, 5.465, 8.836], [4.274, 3.028, 9.258], [9.648, 2.325, 11.21], [8.619, 6.443, 6.283], [5.19, 9.317, 8.17], [2.451, 5.576, 8.593], [8.099, 9.102, 5.949], [5.59, 3.941, 21.863], [4.12, 7.442, 23.251], [2.825, 2.195, 23.626], [6.98, 5.748, 19.957], [5.267, 9.191, 23.676], [1.755, 5.755, 20.058], [7.011, 9.145, 20.004], [8.12, 3.943, 21.673], [7.011, 2.291, 20.044], [6.707, 5.691, 22.154], [1.456, 2.194, 22.151], [4.37, 7.634, 17.791], [5.149, 5.771, 16.171], [7.007, 4.013, 18.095], [1.457, 9.193, 22.148], [0.455, 5.688, 18.491], [0.018, 2.191, 23.677], [2.962, 0.413, 19.568], [1.732, 9.137, 19.88], [2.826, 9.196, 23.623], [2.824, 5.697, 23.625], [4.12, 0.441, 23.253], [8.431, 3.927, 19.537], [1.763, 2.142, 19.912], [3.094, 3.889, 19.509], [2.876, 1.72, 16.196], [4.25, 2.032, 19.648], [2.137, 4.277, 12.213], [5.739, 9.192, 18.361], [2.87, 7.443, 21.666], [6.876, 0.515, 18.228], [5.265, 5.691, 23.676], [9.605, 9.153, 19.633], [8.074, 5.694, 23.63], [9.466, 2.026, 19.341], [5.792, 2.362, 18.363], [0.34, 3.944, 21.864], [4.32, 9.189, 19.846], [0.341, 7.444, 21.863], [0.018, 9.193, 23.676], [9.371, 7.443, 23.256], [2.515, 6.587, 15.049], [9.144, 10.206, 17.443], [5.671, 5.634, 18.181], [7.431, 6.74, 15.146], [0.397, 9.034, 17.896], [4.119, 3.94, 23.254], [8.12, 0.443, 21.672], [9.387, 2.186, 16.273], [8.076, 2.195, 23.631], [8.122, 7.442, 21.672], [7.938, 0.996, 16.24], [4.242, 5.764, 19.634], [6.708, 2.193, 22.156], [9.669, 7.265, 17.911], [2.625, 9.123, 16.02], [8.25, 9.73, 11.965], [2.87, 0.443, 21.667], [5.592, 0.443, 21.864], [9.373, 0.442, 23.255], [0.341, 0.443, 21.86], [1.455, 5.694, 22.15], [3.121, 7.495, 19.584], [5.267, 2.192, 23.681], [6.708, 9.192, 22.153], [8.438, 0.339, 19.568], [5.594, 7.442, 21.863], [9.37, 3.942, 23.258], [8.076, 9.195, 23.629], [8.359, 7.385, 19.601], [2.868, 3.943, 21.67], [0.017, 5.693, 23.678], [1.683, 0.217, 17.768], [2.476, 6.844, 11.946], [4.188, 0.073, 17.777], [8.445, 8.187, 16.175], [9.544, 5.724, 19.98], [6.032, 1.991, 16.292], [3.165, 7.434, 16.448], [3.514, 4.897, 13.693], [10.066, 7.952, 11.971], [6.6, 5.272, 12.139], [6.994, 7.512, 18.004], [4.482, 1.977, 15.358], [7.681, 4.004, 11.663], [6.531, 9.528, 16.146], [1.797, 4.176, 18.015], [1.457, 8.252, 14.093], [4.315, 3.099, 14.147], [0.633, 1.545, 11.241], [0.479, 2.389, 17.689], [0.065, 8.62, 15.844]]}, "structure_after_r2SCAN": {"cell_angstrom": [10.5, 10.5, 29.0], "elements": "O O O O O O O O O Si O O Si Si O Si Si Si O O O O O O O Si O O O O O Si O O O O O O O O O O Si Si Si O Si O O O Si O O O Si Si O O Si Si Si O Si O Si Si O O Si O Si Si O Hf O O O O O O O Hf Hf O O O Hf Hf O Hf O O O Hf Hf O Hf O O O Hf O O O O O O Hf O O O O Hf O O Hf O Hf Hf O O O O Hf O Hf O O O O O Hf O Hf Hf O Hf Hf O Hf O Hf O O O O O Y O O Al Y O Al O Al O O O Y O Al Y O", "tags": "10010001001010111010110111011000110111100011001000000010111011111011000022212112122111212112221111111212121121222111112212211211122222122122212211111111111111111111", "positions_angstrom": [[10.458, 5.61, 12.001], [7.977, 2.748, 6.946], [0.426, 9.484, 7.529], [4.443, 0.139, 15.068], [2.584, 2.646, 5.819], [4.185, 0.449, 6.28], [9.515, 9.741, 5.342], [1.492, 5.648, 9.867], [2.039, 4.202, 7.845], [7.746, 1.691, 8.142], [2.044, 7.299, 17.673], [6.371, 1.012, 7.685], [3.184, 1.758, 9.296], [0.568, 9.525, 5.902], [4.994, 7.956, 14.832], [5.079, 4.465, 9.512], [3.2, 8.325, 11.358], [9.56, 9.828, 8.316], [8.425, 0.112, 14.307], [1.297, 8.131, 5.405], [8.792, 6.32, 10.012], [4.792, 8.538, 10.85], [8.597, 4.931, 5.705], [2.723, 8.797, 9.83], [7.532, 2.159, 9.686], [1.488, 5.529, 11.454], [0.085, 3.268, 6.317], [7.816, 6.544, 12.31], [5.193, 4.864, 11.08], [8.351, 9.051, 7.561], [9.152, 0.88, 8.146], [5.559, 10.349, 6.938], [5.605, 5.784, 13.443], [0.37, 10.491, 11.942], [2.138, 6.81, 7.581], [2.864, 9.19, 12.656], [9.803, 9.362, 9.806], [4.14, 0.518, 9.737], [2.048, 1.991, 10.408], [9.245, 4.48, 8.289], [2.243, 1.184, 7.971], [7.773, 6.522, 7.656], [9.207, 6.558, 11.562], [7.555, 0.124, 12.927], [9.147, 3.828, 6.78], [1.614, 5.299, 5.522], [5.974, 6.544, 14.813], [8.038, 7.598, 5.319], [1.598, 0.23, 5.569], [6.657, 4.666, 8.916], [1.607, 3.85, 6.327], [4.051, 5.562, 8.839], [10.165, 6.702, 6.685], [6.602, 9.758, 5.798], [8.077, 2.542, 11.181], [1.216, 6.734, 6.246], [4.739, 3.902, 17.86], [7.35, 1.587, 12.316], [4.271, 9.42, 9.521], [2.69, 1.112, 6.402], [5.565, 9.492, 14.769], [9.966, 4.22, 17.78], [9.771, 9.458, 11.39], [6.171, 9.884, 13.345], [3.194, 0.142, 16.41], [8.066, 5.465, 8.836], [4.277, 3.024, 9.22], [9.679, 2.345, 11.184], [8.619, 6.443, 6.283], [5.19, 9.317, 8.17], [2.451, 5.576, 8.593], [8.099, 9.102, 5.949], [5.875, 3.927, 21.672], [4.405, 7.428, 23.06], [3.109, 2.181, 23.435], [7.249, 5.725, 19.771], [5.552, 9.177, 23.485], [2.008, 5.737, 19.861], [7.28, 9.138, 19.816], [8.404, 3.929, 21.482], [7.27, 2.283, 19.858], [6.991, 5.677, 21.963], [1.74, 2.18, 21.96], [4.554, 7.678, 17.606], [5.334, 5.743, 16.052], [7.244, 3.998, 17.906], [1.742, 9.179, 21.958], [0.686, 5.681, 18.298], [0.303, 2.177, 23.486], [3.172, 0.414, 19.396], [1.998, 9.13, 19.715], [3.11, 9.182, 23.432], [3.108, 5.683, 23.434], [4.405, 0.427, 23.062], [8.684, 3.908, 19.335], [2.009, 2.152, 19.736], [3.321, 3.888, 19.315], [3.016, 1.743, 16.078], [4.492, 2.014, 19.473], [2.127, 4.285, 12.179], [5.944, 9.195, 18.198], [3.155, 7.429, 21.475], [7.079, 0.516, 18.055], [5.55, 5.677, 23.485], [9.873, 9.141, 19.422], [8.359, 5.68, 23.439], [9.707, 2.001, 19.111], [6.02, 2.355, 18.2], [0.625, 3.93, 21.673], [4.575, 9.18, 19.697], [0.626, 7.43, 21.672], [0.303, 9.179, 23.485], [9.656, 7.429, 23.065], [2.639, 6.572, 14.918], [9.291, 10.155, 17.246], [5.913, 5.618, 18.024], [7.515, 6.822, 14.948], [0.608, 9.011, 17.638], [4.404, 3.927, 23.063], [8.405, 0.429, 21.481], [9.575, 2.14, 16.064], [8.361, 2.181, 23.44], [8.406, 7.428, 21.481], [8.111, 0.982, 16.069], [4.494, 5.776, 19.452], [6.992, 2.179, 21.965], [9.87, 7.242, 17.712], [2.696, 9.146, 15.912], [8.249, 9.747, 11.787], [3.154, 0.429, 21.476], [5.877, 0.429, 21.673], [9.657, 0.428, 23.064], [0.626, 0.429, 21.669], [1.74, 5.681, 21.959], [3.351, 7.503, 19.388], [5.551, 2.178, 23.49], [6.993, 9.179, 21.962], [8.686, 0.313, 19.362], [5.879, 7.428, 21.672], [9.655, 3.928, 23.067], [8.36, 9.181, 23.438], [8.607, 7.377, 19.408], [3.152, 3.929, 21.478], [0.302, 5.679, 23.488], [1.833, 0.241, 17.627], [2.464, 6.87, 11.894], [4.344, 0.057, 17.618], [8.582, 8.194, 16.016], [9.803, 5.707, 19.792], [6.196, 1.972, 16.119], [3.36, 7.481, 16.247], [3.592, 4.866, 13.573], [10.07, 7.972, 11.991], [6.615, 5.281, 12.055], [7.191, 7.5, 17.843], [4.626, 1.985, 15.227], [7.707, 4.017, 11.624], [6.63, 9.516, 16.02], [2.034, 4.173, 17.813], [1.503, 8.167, 13.915], [4.449, 3.094, 14.009], [0.65, 1.546, 11.214], [0.711, 2.394, 17.441], [0.189, 8.585, 15.642]]}, "run_times": ["melt and quench of 2 cells with the learned potential PET-MAD, 64 runs (164 atoms): 1,967 to 5,320 s each on 4 vCPUs (AMD EPYC, Intel Xeon).", "r²SCAN relaxation, 128 runs (164 atoms): 101 to 835 s each on 16 vCPUs (AMD EPYC, Intel Xeon).", "HSE06 single point, 4 runs (164 atoms): 487 to 615 s each on 16 vCPUs (AMD EPYC)."]}